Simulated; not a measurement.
{"material": "amorphous Al₇₀Hf₁₃Si₉La₈ oxynitride with 7% N", "nominal_atomic_percent": {"Al": 27.39, "Hf": 5.09, "La": 3.13, "N": 4.26, "O": 56.61, "Si": 3.52}, "how_its_cells_were_made": "The learned potential PET-MAD-S 1.6 cooled 6 melts of about 99 atoms (starting temperature 3100 to 3600 K) at 69 to 80 K/ps, with its pressure corrected to DFT's, to 45% of their starting temperature, and then to 300 K in a few ps. VASP, in r²SCAN+rVV10 without spin, then relaxed each glass's atoms and volume at 0 K. Springs kept the hot anions from pairing. So fast a quench leaves more disorder than a real glass has, and the composition may really crystallise or unmix.", "cell": "Number 6 of 6. One cell's values scatter about the glass's.", "atoms_in_the_cell": {"Al": 27, "Hf": 5, "La": 3, "N": 4, "O": 55, "Si": 3}, "structure": {"method": "A learned potential's quench, last relaxed in r²SCAN+rVV10 by our DFT code.", "cubic_cell_side_angstrom": 10.323, "positions_angstrom": {"Al": [[7.28, 8.84, 4.94], [5.27, 1.14, 8.68], [3.19, 5.82, 8.96], [1.94, 9.37, 5.74], [4.83, 1.88, 2.95], [6.79, 7.32, 2.51], [3.21, 4.76, 4.1], [7.31, 10.22, 2.44], [1.8, 1.32, 2.13], [6.3, 8.77, 7.8], [6.77, 1.14, 5.65], [2.99, 3.6, 1.03], [10.21, 1.37, 7.15], [5.12, 8.55, 0.31], [2.26, 1.39, 9.29], [2.99, 9.49, 2.64], [3.55, 8.98, 8.12], [2.16, 8.51, 10.32], [0.78, 4.46, 6.87], [10.27, 8.8, 1.76], [6.32, 2.89, 0.94], [4.69, 9.69, 5.22], [4.22, 7.28, 4.07], [9.96, 6.3, 9.54], [9.3, 8.67, 7.36], [0.91, 3.48, 3.89], [8.9, 2.49, 5.05]], "Hf": [[6.33, 4.6, 4.25], [1.36, 6.09, 1.95], [9.52, 6.89, 4.52], [0.02, 3.24, 9.84], [8.81, 4.35, 2.23]], "La": [[3.22, 2.06, 6.16], [8.32, 0.35, 9.71], [7.26, 3.66, 8.01]], "N": [[5.2, 9.62, 9.06], [3.16, 8.92, 4.34], [1.71, 2.27, 0.53], [0.64, 7.58, 0.45]], "O": [[4.57, 3.01, 1.41], [9.94, 10.17, 8.08], [7.45, 0.11, 4.16], [1.22, 2.33, 8.17], [6.37, 9.75, 6.29], [6.89, 3.8, 2.46], [8.66, 1.12, 6.12], [0.42, 8.32, 5.82], [0.34, 7.65, 3.03], [3.75, 1.95, 8.64], [2.23, 4.1, 2.59], [8.87, 9.86, 1.58], [5.96, 1.82, 7.16], [10.1, 3.18, 6.14], [10.23, 4.74, 8.5], [2.01, 4.08, 5.28], [2.35, 9.93, 9.27], [2.92, 6.34, 3.24], [6.35, 1.33, 2.03], [7.18, 2.89, 5.1], [2.41, 8.1, 6.98], [8.81, 2.86, 0.79], [5.62, 8.35, 4.46], [6.42, 5.24, 6.28], [3.27, 7.56, 9.28], [0.27, 5.94, 6.01], [10.23, 5.04, 0.73], [8.34, 7.92, 6.01], [8.17, 5.39, 4.09], [3.75, 10.08, 6.68], [1.99, 5.72, 7.62], [6.46, 1.93, 9.72], [1.57, 1.88, 3.74], [3.54, 8.55, 1.24], [9.54, 2.91, 3.49], [6.28, 8.87, 1.69], [0.18, 5.19, 3.36], [5.55, 6.25, 3.18], [6.53, 4.42, 10.21], [1.32, 0.65, 6.15], [7.76, 6.21, 1.48], [5.21, 7.52, 7.21], [1.35, 9.91, 1.91], [5.78, 6.97, 10.27], [5.04, 1.03, 4.63], [4.14, 5.93, 5.38], [0.02, 7.41, 8.13], [7.87, 8.75, 8.47], [2.68, 5.12, 0.17], [4.52, 5.11, 8.02], [8.19, 6.11, 9.27], [3.52, 0.81, 2.36], [4.5, 3.5, 4.07], [8.04, 8.0, 3.51], [9.08, 2.25, 8.57]], "Si": [[5.05, 5.98, 6.77], [1.12, 7.07, 6.94], [7.01, 5.96, 0.03]]}}, "density": {"method": "The volume that VASP's r²SCAN+rVV10 gave after the learned potential's quench.", "known_error": "It was 4% from the measured density (root mean square) in 45 oxide glasses and dense films.", "g_per_cm3": 4.62}, "thermal_conductivity": {"method": "Calculated by the harmonic theory of Allen and Feldman, in r²SCAN+rVV10 without spin, by our plane-wave PAW DFT code. That relaxed the cell's atoms again at its volume, to 0.003 eV/Å, and found its force constants by perturbation theory, at 500 eV and Γ. They were interpolated to 4×4×4 wavevectors, with the long-ranged forces of the Born charges. A mode's diffusivity sums its couplings to the others by the heat flux, and we gave that sum's delta function a Gaussian's standard deviation of 1.5 meV, which is four spacings of the lower half of the modes. The modes have Bose–Einstein statistics, and the structure is frozen at every temperature. Anharmonicity, the long free paths of sound waves, any electrons' heat and a film's interfaces are left out.", "known_error": "It usually reads low, and it failed its check on films. For about 55 bulk oxide glasses at room temperature, it gave a median 0.8 of the measured value, and 0.65 to 1.1 for eight in ten. About a quarter of those were measured as diffusivities, which we multiplied by our own heat capacities. For 19 oxide and nitride films the median was 0.8 too, but that range was 0.5 to 1.6, and it predicted the changes between one laboratory's films no better than assuming none. In–Zn and In–Ga–Zn oxides read 0.45 to 0.75, and no oxide of Hf or Zr could be checked. Other temperatures are nearly unchecked, and the cold values can be much lower still, as Si₃N₄'s was at 100 K.", "at_300_k_w_per_m_k": 1.11, "along_x_y_and_z_at_300_k_w_per_m_k": [1.07, 1.14, 1.11], "by_temperature_w_per_m_k": {"100 K": 0.413, "150 K": 0.656, "200 K": 0.85, "250 K": 0.997, "300 K": 1.11, "400 K": 1.25, "500 K": 1.33, "600 K": 1.38}}, "dielectric_response": {"method": "Perturbation theory in r²SCAN+rVV10 by our DFT code, on a shifted 2×2×2 mesh, with the ions' part from the harmonic modes at Γ. One soft mode can dominate that part in a cell.", "known_error": "These weren't themselves checked against measurements. In 356 oxide cells both constants were a median 2% above those of a method in VASP, whose static constant erred by about 25% against measured oxides. That one was 1.6 to 1.8 times too high for five of nine films with much La or Zr, and only 0.4 to 0.6 of the four highest measured constants, those of Nb₂O₅, SrTa₂O₆, LaLuO₃ and a bismuth borate.", "electronic_dielectric_constant": 3.29, "static_dielectric_constant": 11.9, "mean_born_charges_e": {"Al": 2.81, "Hf": 4.55, "La": 4.01, "N": -2.23, "O": -2.03, "Si": 3.23}}, "run_times": ["r²SCAN+rVV10 relaxation, perturbation theory with a field and Allen–Feldman sums in our DFT code (97 atoms): 372 s on 16 vCPUs (AMD EPYC)."]}